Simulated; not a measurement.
{"formula": "Sc2TeS2", "space_group": "Immm", "property": "point defect", "of": {"defect": "S vacancy"}, "method": {"name": "HSE06 supercell at one k-point, with the atoms held where r²SCAN+rVV10 left them after a search in PBEsol, and corrected for its size", "program": "VASP 6.6.1, with our DFT code for the band gap and the permittivities, our DFT code for the step to the valence-band top, and pydefect 0.10.1 for the correction", "known_error": "Seven anion vacancies' levels were 0.5 eV from measured ones on average. Any check of this hybrid's levels against measurement, here or in the notes, used r²SCAN's step from the supercell's highest filled level to the valence-band top. None was repeated with the hybrid's own step, which is used here. That step is calculated in our DFT code, and is taken to be the same in VASP."}, "notes": ["Charges from +2 to 0 were calculated, in a supercell of 50 atoms whose images lie 10.9 Å apart. There, at one mean-value k-point, away from Γ, VASP relaxed five defect structures with PBEsol, and then, with r²SCAN+rVV10, the best at each charge that the defect held. A relaxation stops, often at its first step in the second functional, once it is predicted to gain under 4 meV more in the first or 8 meV in the second, and that gain is counted. One that runs out of steps may have up to 50 meV left. The size correction (after Kumagai and Oba) uses a static permittivity of 17 to 24 by axis.", "The remaining notes are on the crystal's structure and ground state.", "Without spin–orbit coupling, a narrow gap in r²SCAN+rVV10 of a compound of Sb, Te, Hg or Tl can be too wide as well as too narrow."], "caution": "Some of these results are doubtful; see the notes after them.", "structure": {"cell": {"a": 3.9, "b": 5.079, "c": 12.531}, "sites": [["Sc", "4i", 0, 0, 0.1707], ["Te", "2b", 0, 0.5, 0.5], ["S", "4j", 0.5, 0, 0.3044]], "relaxed_in": "r²SCAN+rVV10", "starting_structure": "a calculated one, made by putting other elements into a structure from the Materials Project or the Crystallography Open Database and relaxing it with the learned potential PET-OMat"}, "values": {"host_band_gap_eV": 1.53, "stable_charges": [2, 1, 0], "further_charges_may_be_stable": true, "transition_levels": [{"charges": "+2/+1", "above_valence_band_eV": 1.01, "below_conduction_band_eV": 0.52}, {"charges": "+1/0", "above_valence_band_eV": 1.34, "below_conduction_band_eV": 0.18}]}, "ground_state": {"method": "r²SCAN+rVV10", "program": "our DFT code", "energy_above_hull_meV_per_atom": 25, "magnetic_order": "none"}, "notes_on_the_results": {"notes": ["VASP then ran HSE06 on three of the defect's structures and on the perfect cell, with the atoms held. Those are the states that were stable in r²SCAN or might become so, and the hybrid hasn't tested any other charge. The valence-band top is the perfect cell's highest level, moved by HSE06's own step from its k-point to the true top, and the gap of 1.5 eV is HSE06's by our DFT code. These values leave out spin–orbit coupling, which narrows the ground state's gap by 0.08 eV. The step from the perfect cell's highest filled level to the valence-band top is 0.49 eV, by two HSE06 runs in our DFT code on r²SCAN+rVV10's structures: the perfect supercell at its one k-point, and the crystal's own cell on a k-mesh. Having only one k-point shifts that level, usually downwards through the exact exchange, and counting the step from it cancels that error.", "As the Fermi level rises through the gap, the defect's charge goes from +2 to +1, then 0. (+2/+1) lies 1.01 eV above the valence-band top and 0.52 eV below the conduction-band bottom. (+1/0) lies 1.34 eV above the valence-band top and 0.18 eV below the conduction-band bottom. No negative state was found to be stable in the gap.", "Counting from the valence-band top, the study from r²SCAN+rVV10's energies, in the same gap, has (+2/+1) at 0.86 eV; (+1/0) at 1.22 eV. Not all of that study's levels are settled.", "At a charge of +2, its 4 nearest Sc (at first 2.57 Å away) move about 0.3 Å outwards. At a charge of +1, with one unpaired electron and 80% of the atoms' spin on four Sc, its 4 nearest Sc (at first 2.57 Å away) move about 0.15 Å outwards. At a charge of 0, its 4 nearest Sc (at first 2.57 Å away) move about 0.05 Å outwards.", "No run was made at a negative charge, since the search stops where PBEsol shows no level of the defect's own for more electrons, so such a state isn't ruled out."]}, "run_times": {"this_property": ["Our DFT code, r²SCAN single point, 2 runs (5 atoms): 5 s (72 k-points) and 12 s (320 k-points) on 4 vCPUs (AMD EPYC).", "Our DFT code, r²SCAN single point with band energies, 3 runs (5 atoms, 72 k-points): from 7 s (bands at 12 k-points) to 46 s (bands at 109 k-points) on 4 vCPUs, summing to 61 s.", "Our DFT code, HSE06 single point with band energies (5 atoms, 144 k-points, bands at 6 k-points): 1.8 min on 16 vCPUs (Intel Xeon).", "Our DFT code, r²SCAN single point with band energies (5 atoms, 243 k-points, bands at 4 k-points): 4 s on 4 vCPUs (AMD EPYC 9R45).", "Our DFT code, r²SCAN DFPT Γ-point phonons, permittivity and Born charges with their ground state (5 atoms, 144 k-points, 576-point k-mesh for the density and further k-points of its own for the field's response): 1.9 min on 4 vCPUs (Intel Xeon Platinum 8375C).", "pydefect, finite-size charge corrections, 7 runs: 2 to 3 s each on 4 vCPUs, summing to 16 s.", "Our DFT code, HSE06 single point of the perfect supercell for the step to the valence-band top (50 atoms, 1 k-point): 30 s on 16 vCPUs (Intel Xeon).", "Our DFT code, HSE06 single point with band edges for the step to the valence-band top (5 atoms, 168 k-points): 23 s on 16 vCPUs (Intel Xeon).", "Its runs, timed or not, include those on the perfect crystal, and the semilocal search for the defect's structures."]}}